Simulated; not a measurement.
{"formula": "SrZnOS", "space_group": "Cmc2_1", "property": "spontaneous polarisation and its reversal", "method": {"name": "r²SCAN, by the Berry phase along a path from a relaxed non-polar structure, at 0 K", "program": "The DFT code, with our own scripts for that structure, the path, the branch and the barrier", "known_error": "In our tests on 22 ferroelectric phases, the polarisation at 0 K was typically 28% from the one measured at finite temperature and usually too high, by half or more in all five with barriers under 5 meV per atom. At worst it was 6.6 times the measured one in SrBi₂Ta₂O₉ and 3.5 times in Sn₂P₂S₆, or 1.9 and 2.3 times other published values, which we took up only after seeing those misses. No measurement tests the barrier or the field."}, "notes": ["The polarisation is the change from the reference, a non-polar structure halfway to the reversed crystal, on the one branch that the Berry phase follows over 6 points of a path from there to the crystal, which are interpolated and not relaxed. It is the charge that this route carries, and one that moves other atoms, or turns whole molecules, can give another size or the opposite sign.", "The reference was relaxed with its symmetry held, and is given with its own axes, origin and order of sites.", "The shifts of the crystal's sites run from the reference to the crystal, and are measured from the mean of the O atoms.", "The reference is the top of the path. Another route could be easier.", "The ideal field comes from the path's steepest slope of the energy against the polarisation, with the whole crystal turning over at once. Real crystals switch at far lower fields, by moving the walls between domains, if they don't break down first.", "The search went on to far references, which take a large shear, or a shift of over 1.2 Å for some atom or 0.56 Å as a root mean square.", "References were sought only in the crystal's primitive cell. An antipolar order that needs a larger cell wasn't tried, and could lie far lower, even below the crystal.", "The remaining notes are on the crystal's structure and ground state.", "The gap in r²SCAN is typically 20 to 30% too narrow, by our tests."], "values": {"spontaneous_polarisation_μC_per_cm2": 39.9, "switching_barrier_upper_bound_meV_per_atom": 116, "polar_well_depth_upper_bound_meV_per_atom": 116, "ideal_switching_field_upper_bound_MV_per_cm": 38.1, "its_components_along_the_axes_μC_per_cm2": {"c": 39.9}, "quanta_between_branches_μC_per_cm2": {"c": 61.3}, "shifts_along_the_polarisation_Å": {"Sr": 0.57, "Zn": 1.02, "O": 0.0, "S": 0.55}, "reference_band_gap_eV": 2.97, "reference_energy_above_the_crystal_meV_per_atom": 116, "reference_structure": {"space_group": "Cmcm", "cell": {"a": 3.865, "b": 13.945, "c": 6.032}, "sites": [["Sr", "4c", 0, 0.1542, 0.25], ["Zn", "4c", 0, 0.4308, 0.25], ["O", "4c", 0, 0.562, 0.25], ["S", "4c", 0, 0.8358, 0.25]]}}, "structure": {"cell": {"a": 3.917, "b": 13.339, "c": 5.969}, "sites": [["Sr", "4a", 0, 0.1511, 0], ["Zn", "4a", 0, 0.4325, 0.076], ["O", "4a", 0, 0.4454, 0.4052], ["S", "4a", 0, 0.1664, 0.4978]], "relaxed_in": "r²SCAN", "starting_structure": "a calculated one from the Open Quantum Materials Database"}, "ground_state": {"method": "r²SCAN", "program": "dft", "energy_above_hull_meV_per_atom": 9, "magnetic_order": "none"}, "notes_on_the_results": {"notes": ["The path has a gap at every point that was calculated.", "A far one, in space group P4/mmm, lies 622 meV per atom above the crystal. It gives no polarisation, since it has no gap, or one under 0.15 eV, in r²SCAN (whose gaps are usually too narrow).", "The remaining notes are on the crystal's structure and ground state.", "The crystal lies 9 meV per atom above another structure of this formula, one from OQMD in space group P6_3mc."]}, "run_times": {"this_property": ["r²SCAN relaxation, 3 runs (8 atoms): from 14 s (250 k-points, 3 steps) to 24 s (60 k-points, 11 steps) on 4 vCPUs (AMD EPYC), summing to 54 s.", "r²SCAN single point, 2 runs (8 atoms): 9 s (240 k-points) and 16 s (588 k-points) on 4 vCPUs (AMD EPYC).", "r²SCAN single point with band energies, 2 runs (8 atoms, 60 k-points): 9 s (bands at 16 k-points) and 16 s (bands at 102 k-points) on 4 vCPUs (AMD EPYC).", "r²SCAN single point with Berry-phase polarisation, 6 runs (8 atoms, 245 k-points): 14 to 18 s each on 4 vCPUs (AMD EPYC), summing to 91 s.", "Together these used 13 vCPU-minutes."]}}